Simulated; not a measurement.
{"formula": "MoBe22", "space_group": "Fd-3m", "property": "relaxed structure and formation energy", "method": {"name": "r²SCAN", "program": "dft", "known_error": "On alloys and other crystals with few anions or none in our tests, it missed measured formation enthalpies by 0.05 eV per atom and volumes by 1.5% on average. Its competing phases and elements may have used one too. Put on one zero, their energies agreed within 0.13 meV per atom in nine of ten, but about one magnetic run in fifty ended in another state."}, "notes": ["A learned potential took the relaxation's first steps, and DFT finished it. No distortion of lower symmetry was looked for, except any that an order of spins or orbitals brings, so the crystal may be unstable against one.", "The hull is built from a list of measured and predicted phases of these elements, in the same method. Most of those were relaxed by a learned potential and then loosely by DFT, which in a few left the potential's cell as it was.", "In our tests the cohesive energies of 22 transition metals missed by 0.4 eV per atom on average, and a compound carries its elements' errors in proportion.", "The states at the Fermi level are averaged over about 0.1 eV.", "A label such as Be1 counts that element's sites, in the structure's order.", "The formation energy is relative to bcc Mo and hcp Be.", "Our list of phases has no other structure of this formula, so none was compared."], "structure": {"origin_choice": 2, "cell": {"a": 11.557}, "sites": [["Mo", "8a", 0.125, 0.125, 0.125], ["Be", "16c", 0, 0, 0], ["Be", "16d", 0.5, 0.5, 0.5], ["Be", "48f", 0.4903, 0.125, 0.125], ["Be", "96g", 0.0597, 0.0597, 0.3241]], "relaxed_in": "r²SCAN", "before_relaxation": {"source": "a calculated one from the Materials Project", "space_group": "Fd-3m", "origin_choice": 2, "cell": {"a": 11.574}, "sites": [["Mo", "8a", 0.125, 0.125, 0.125], ["Be", "16c", 0, 0, 0], ["Be", "16d", 0.5, 0.5, 0.5], ["Be", "48f", 0.4902, 0.125, 0.125], ["Be", "96g", 0.0597, 0.0597, 0.3239]]}}, "values": {"formation_energy_eV_per_atom": -0.053, "energy_above_hull_meV_per_atom": 21, "cohesive_energy_eV_per_atom": 3.93, "band_gap_eV": 0.0, "states_at_fermi_level_per_eV_per_atom": 0.15, "unenhanced_sommerfeld_coefficient_mJ_per_K2_per_mol_of_atoms": 0.36, "density_g_per_cm3": 2.53, "volume_Å3_per_atom": 8.39, "magnetic_order": "none", "dimensions_of_bonding": 3, "is_polar": false, "nearest_neighbours_Å": {"Be–Be": 2.05, "Mo–Be": 2.5}, "neighbours": {"Mo": "16 Be (4 at 2.50 and 12 at 2.54 Å)", "Be1": "12 Be at 2.46 Å and 2 Mo at 2.50 Å", "Be2": "12 Be (6 at 2.05 and 6 at 2.26 Å) [icosahedron]", "Be3": "12 Be (2 at 2.05, 6 at 2.20 and 4 at 2.29 Å)", "Be4": "11 Be at 2.13 to 2.46 Å and 1 Mo at 2.54 Å"}, "lowest_mixture_of_other_formulas": [{"formula": "MoBe12", "space_group": "I4/mmm", "share_of_atoms": 0.565, "formation_energy_eV_per_atom": -0.131, "structure_is_from": "the Materials Project"}, {"formula": "Be", "share_of_atoms": 0.435}], "energy_above_that_mixture_meV_per_atom": 21}, "measured": ["Measured: band gap 0 eV (cubic, like Be22Re, a metal, no gap).", "Measured: density 2.485 g/cm³ (X-ray density)."], "notes_on_the_results": {"notes": ["The relaxed crystal is itself among the listed phases, one from the Materials Project, and the Materials Project or the COD lists a sample in its space group.", "No lower state came from starting with parallel or opposed spins."]}, "run_times": {"relaxation_and_ground_state": ["The learned potential PET-MAD, first guess at the structure, which DFT may not use (46 atoms): 21 s on 4 vCPUs (AMD EPYC).", "r²SCAN single point (46 atoms, 3×3×3 k-mesh, spin-polarised): 14 s on 4 vCPUs (AMD EPYC).", "r²SCAN single point, 7 runs: from 5 s (46 atoms, 5×5×5 k-mesh, light settings) to 16 s (92 atoms, 64 k-points, spin-polarised, light settings) on 16 vCPUs (AMD EPYC), summing to 62 s.", "r²SCAN relaxation (46 atoms, 5×5×5 k-mesh, 5 steps): 11 s on 16 vCPUs (AMD EPYC).", "r²SCAN single point with band energies (46 atoms, 5×5×5 k-mesh, bands at 29 k-points): 7 s on 16 vCPUs (AMD EPYC).", "Together these used 24 vCPU-minutes."]}}